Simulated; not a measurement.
{"material": "amorphous SiO₂/largely crystalline HfO₂ with an oxide layer of 75% Tb and 25% P", "family": "dipole layers between amorphous silica and largely crystalline hafnia", "design": {"dopant": "Tb", "codopant": "P", "share": 25}, "added_cations_1e14_per_cm2": {"P": 1.81, "Tb": 5.44}, "method": "Learned potentials made this structure. NEP89 quenched the two films, and PET-MAD relaxed them, and then, with every mass set to 25 u, melted the middle of the stack at 5000 K, held it at 3200 K for 4.5 ps, cooled it to 1400 K in 9 ps and then to 100 K, and relaxed it. r²SCAN in our DFT code at 500 eV (PAW, Γ point, dipole correction) then relaxed it for up to 12 steps, towards 0.12 eV/Å. Atoms tagged 0 stayed where the potentials put them, and those tagged 2 moved as one body. The undoped stacks' and crystalline oxides' values were calculated beforehand in our DFT code, with the same PAW files. A threshold shift is the vacuum step of a blank, which is the same stack with a layer of HfO₂, less this stack's. The learned potential is poor for open 4f shells, so it melted Y in place of Tb, and only the DFT relaxation tells the two apart. There Tb is trivalent, with its 4f electrons held in the core, so their levels are left out of the gap. In trials with P alone, no chain of bonds joined the silica to the hafnia in 3 of 16 cells. The shift of such a cell is that of two separate faces with the oxide between them, and not of a bonded gate stack.", "check_against_measurements": "This method missed its check: for six elements, differences between mean shifts were 0.32 V off, where 0.25 was allowed and predicting no change gives 0.44. That supports a large change's direction, and not its size. The other quantities are unchecked. No measured shift was compared for P. No measured shift was compared for Tb.", "limits": "There is no silicon channel, gate metal or fixed charge, and the layer was put at the interface by hand. The potentials have no explicit long-range electrostatics. PET-MAD's energies favour large dipoles more than r²SCAN's do, so it probably exaggerates differences between layers. The slab's free faces can set its gap. The melt's height is fixed by an assumed volume for each oxide, which the added thickness mostly repeats.", "note": "This is one small glass. Its step scatters from glass to glass by 0.6 to 1.2 V, depending on the layer, so only the mean of many is a prediction. A state's shares are as our DFT code divides it among the atoms, and another division would give other shares.", "caution": "Some of these results are doubtful; see the notes after them.", "zero_of_the_shifts": "The blank only adds HfO₂ to HfO₂, which should shift nothing, yet its vacuum step lies 0.26 ± 0.05 V from that of the stack with no layer, for an unknown cause. So the zero of these shifts is unsure by about that much, and those from the blank were mostly more negative than the measured ones.", "threshold_shift_of_all_cells_V": {"mean": -0.314, "standard_error": 0.079, "cells": 126, "mean_from_the_stack_with_no_layer": -0.048}, "r2SCAN": {"vacuum_step_hafnia_less_silica_eV": -0.783, "slab_gap_eV": 4.205, "highest_filled_state_shares": {"Si": 0.0, "O": 0.95, "Hf": 0.04, "Tb": 0.0, "P": 0.0}, "lowest_empty_state_shares": {"Si": 0.0, "O": 0.4, "Hf": 0.59, "Tb": 0.01, "P": 0.0}, "threshold_shift_V": -0.613, "largest_force_left_eV_per_angstrom": 0.108, "dopants": {"P": {"effective_coordination_number": 3.99, "oxygen_bond_angstrom": 1.538, "share_of_its_oxygens_on_Si": 0.0, "share_of_its_oxygens_on_Hf": 0.5}, "Tb": {"effective_coordination_number": 4.84, "oxygen_bond_angstrom": 2.25, "share_of_its_oxygens_on_Si": 0.46, "share_of_its_oxygens_on_Hf": 0.38}}, "Si_O_Si_bridges": 44, "oxygens_on_one_Si": 8, "O_O_bonds": 0}, "structure_from_the_learned_potentials": {"cell_angstrom": [10.5, 10.5, 29.0], "elements": "Si O O Si O O O O O O O O O O Si O O O O Si O Si O Si O O O Si O O Si O Si Si O O O O O Si O O Si Si Si Si Si O O O O O O Si Si O O O Si Si Si Si O O O O O O Si Si O O O O Hf O O Hf Hf O O Hf O O O O O Hf Hf O O Hf Hf O O Hf O O O O O Hf O O O Hf Hf Hf O O Hf O O O Hf O O O O O O O O Hf O Hf Hf Hf Hf O O O O O O O O Hf Hf Hf Hf O O O Tb O Tb O P O O O O O Tb Tb O O O O O Tb O Tb O P", "tags": "1001111100110100100000001010110110011001000101000001100100111100111110012212212222211111122211212111212122211212122211221122112121112212122211111111111111111111111111", "positions_angstrom": [[5.215, 5.067, 9.606], [6.033, 1.217, 6.056], [3.886, 8.082, 8.372], [2.951, 5.219, 11.728], [1.547, 6.006, 11.358], [9.909, 7.432, 10.851], [10.073, 0.766, 9.56], [6.184, 3.795, 9.85], [4.447, 2.524, 7.783], [1.002, 2.716, 5.019], [3.465, 1.7, 12.853], [7.626, 2.292, 11.2], [8.086, 0.843, 7.742], [1.504, 7.778, 9.48], [3.244, 1.565, 8.312], [6.092, 9.52, 7.588], [4.003, 6.1, 12.621], [9.304, 9.105, 7.791], [6.905, 5.936, 5.784], [1.547, 9.244, 5.623], [5.449, 5.414, 8.035], [9.769, 4.477, 8.252], [0.288, 3.91, 7.152], [2.596, 6.413, 5.746], [6.636, 10.36, 11.956], [10.462, 9.365, 5.344], [8.053, 9.787, 9.895], [6.982, 0.121, 6.758], [2.275, 4.126, 12.713], [3.733, 4.861, 10.294], [2.14, 1.703, 5.634], [10.276, 2.886, 11.368], [7.052, 6.326, 11.569], [4.805, 9.402, 8.559], [7.857, 9.764, 5.69], [8.786, 3.508, 9.119], [6.624, 6.186, 13.157], [8.753, 5.523, 7.562], [1.642, 5.239, 5.148], [2.877, 0.952, 11.463], [5.622, 3.816, 5.883], [9.032, 7.354, 5.727], [8.516, 5.862, 5.998], [7.664, 1.123, 12.319], [4.952, 2.414, 6.232], [10.347, 1.324, 11.104], [9.152, 8.893, 6.155], [4.192, 6.049, 5.726], [2.104, 0.169, 5.082], [2.278, 7.878, 5.041], [9.487, 4.816, 5.137], [2.999, 1.717, 9.944], [1.253, 0.693, 11.585], [5.515, 5.344, 6.399], [2.284, 7.912, 8.123], [5.489, 9.153, 9.996], [2.138, 6.531, 7.301], [2.01, 1.713, 7.27], [8.97, 10.401, 8.739], [5.104, 5.771, 13.792], [0.586, 6.654, 10.177], [7.718, 3.647, 10.339], [3.814, 0.082, 8.15], [1.738, 9.137, 7.226], [0.163, 5.353, 9.302], [3.68, 10.079, 11.625], [5.869, 6.267, 10.486], [1.885, 7.807, 15.816], [6.86, 9.247, 10.778], [0.465, 4.179, 5.562], [3.65, 2.209, 5.284], [7.439, 7.91, 11.51], [7.277, 10.084, 23.914], [2.029, 3.073, 23.932], [7.476, 8.145, 19.734], [2.029, 10.078, 23.92], [4.472, 6.57, 23.981], [1.751, 8.217, 19.671], [5.902, 3.073, 22.44], [9.716, 3.077, 23.978], [7.276, 3.08, 23.908], [0.656, 10.078, 22.448], [9.718, 6.58, 23.972], [9.875, 5.913, 16.245], [6.135, 6.714, 20.388], [6.124, 10.021, 20.332], [8.092, 6.232, 18.894], [4.739, 2.8, 18.3], [6.886, 4.846, 19.882], [2.029, 6.58, 23.93], [4.473, 3.068, 23.976], [0.658, 3.08, 22.457], [4.995, 9.987, 18.722], [8.284, 3.38, 19.305], [10.042, 4.828, 22.162], [1.814, 1.466, 19.709], [2.065, 8.326, 21.968], [0.496, 1.212, 18.299], [6.279, 8.438, 18.199], [3.018, 3.4, 19.16], [7.313, 8.328, 21.963], [1.38, 6.052, 16.725], [10.04, 8.329, 22.156], [0.826, 6.562, 20.419], [2.068, 4.83, 21.975], [8.571, 8.328, 23.545], [3.321, 1.321, 23.553], [7.536, 1.436, 19.772], [1.17, 10.09, 20.336], [7.315, 4.836, 21.959], [10.052, 10.126, 17.653], [4.472, 10.07, 23.978], [0.434, 4.651, 18.149], [9.718, 10.078, 23.971], [8.568, 1.328, 23.542], [7.312, 1.329, 21.956], [2.437, 6.314, 18.442], [5.555, 4.716, 18.384], [10.041, 1.331, 22.158], [4.785, 1.321, 22.157], [7.446, 7.673, 15.808], [7.347, 5.085, 16.309], [4.79, 4.824, 22.165], [3.321, 8.32, 23.554], [6.224, 1.257, 18.302], [8.509, 6.092, 14.813], [8.568, 4.828, 23.545], [9.012, 4.416, 17.586], [5.903, 10.074, 22.446], [0.767, 3.071, 20.397], [5.977, 2.95, 20.309], [3.55, 8.76, 19.063], [2.065, 1.333, 21.968], [4.789, 8.322, 22.163], [8.678, 2.796, 16.652], [7.278, 6.579, 23.924], [2.131, 4.657, 15.652], [0.659, 6.579, 22.453], [5.908, 6.574, 22.451], [3.324, 4.821, 23.558], [1.67, 4.812, 19.71], [8.342, 9.129, 14.065], [9.81, 6.609, 13.434], [5.212, 4.172, 14.015], [4.69, 10.384, 13.518], [4.747, 2.708, 16.322], [7.06, 3.075, 15.25], [8.696, 4.25, 14.048], [1.756, 9.204, 15.151], [6.156, 9.751, 15.204], [4.862, 6.543, 15.156], [3.139, 9.872, 15.002], [8.54, 10.16, 19.301], [3.646, 1.006, 18.819], [9.895, 8.657, 12.622], [3.334, 3.244, 14.587], [0.833, 10.083, 16.024], [9.221, 0.546, 12.116], [8.379, 9.923, 16.451], [0.338, 8.449, 18.28], [8.071, 5.052, 11.217], [5.845, 6.53, 17.039], [1.138, 9.037, 13.765], [10.432, 4.589, 12.658], [7.029, 1.559, 13.697], [7.561, 9.187, 15.376]]}, "structure_after_r2SCAN": {"cell_angstrom": [10.5, 10.5, 29.0], "elements": "Si O O Si O O O O O O O O O O Si O O O O Si O Si O Si O O O Si O O Si O Si Si O O O O O Si O O Si Si Si Si Si O O O O O O Si Si O O O Si Si Si Si O O O O O O Si Si O O O O Hf O O Hf Hf O O Hf O O O O O Hf Hf O O Hf Hf O O Hf O O O O O Hf O O O Hf Hf Hf O O Hf O O O Hf O O O O O O O O Hf O Hf Hf Hf Hf O O O O O O O O Hf Hf Hf Hf O O O Tb O Tb O P O O O O O Tb Tb O O O O O Tb O Tb O P", "tags": "1001111100110100100000001010110110011001000101000001100100111100111110012212212222211111122211212111212122211212122211221122112121112212122211111111111111111111111111", "positions_angstrom": [[5.212, 5.012, 9.578], [6.033, 1.217, 6.056], [3.886, 8.082, 8.372], [2.95, 5.191, 11.633], [1.566, 6.024, 11.317], [9.872, 7.386, 10.795], [10.091, 0.741, 9.532], [6.179, 3.736, 9.806], [4.447, 2.524, 7.783], [1.002, 2.716, 5.019], [3.459, 1.644, 12.785], [7.615, 2.227, 11.13], [8.086, 0.843, 7.742], [1.471, 7.797, 9.461], [3.244, 1.565, 8.312], [6.092, 9.52, 7.588], [4.009, 6.07, 12.508], [9.304, 9.105, 7.791], [6.905, 5.936, 5.784], [1.547, 9.244, 5.623], [5.449, 5.414, 8.035], [9.769, 4.477, 8.252], [0.288, 3.91, 7.152], [2.596, 6.413, 5.746], [6.641, 10.303, 11.91], [10.462, 9.365, 5.344], [8.076, 9.762, 9.89], [6.982, 0.121, 6.758], [2.293, 4.067, 12.58], [3.712, 4.811, 10.205], [2.14, 1.703, 5.634], [10.269, 2.864, 11.304], [7.072, 6.268, 11.502], [4.805, 9.402, 8.559], [7.857, 9.764, 5.69], [8.783, 3.47, 9.066], [6.631, 6.111, 13.083], [8.753, 5.523, 7.562], [1.642, 5.239, 5.148], [2.86, 0.903, 11.412], [5.622, 3.816, 5.883], [9.032, 7.354, 5.727], [8.516, 5.862, 5.998], [7.656, 1.071, 12.261], [4.952, 2.414, 6.232], [10.347, 1.303, 11.071], [9.152, 8.893, 6.155], [4.192, 6.049, 5.726], [2.104, 0.169, 5.082], [2.278, 7.878, 5.041], [9.487, 4.816, 5.137], [2.972, 1.712, 9.928], [1.239, 0.652, 11.562], [5.515, 5.344, 6.399], [2.284, 7.912, 8.123], [5.502, 9.108, 9.976], [2.138, 6.531, 7.301], [2.01, 1.713, 7.27], [8.97, 10.396, 8.731], [5.093, 5.718, 13.679], [0.584, 6.644, 10.148], [7.717, 3.593, 10.288], [3.814, 0.082, 8.15], [1.738, 9.137, 7.226], [0.179, 5.323, 9.3], [3.654, 10.024, 11.546], [5.864, 6.205, 10.458], [1.942, 7.691, 15.68], [6.878, 9.191, 10.744], [0.465, 4.179, 5.562], [3.65, 2.209, 5.284], [7.442, 7.85, 11.458], [7.174, 9.952, 23.694], [1.926, 2.94, 23.712], [7.4, 8.036, 19.557], [1.927, 9.945, 23.699], [4.37, 6.437, 23.76], [1.712, 8.077, 19.487], [5.799, 2.941, 22.22], [9.614, 2.944, 23.758], [7.174, 2.948, 23.688], [0.554, 9.946, 22.228], [9.616, 6.448, 23.751], [9.838, 5.846, 16.123], [6.034, 6.588, 20.166], [6.033, 9.905, 20.108], [8.038, 6.136, 18.742], [4.692, 2.67, 18.155], [6.811, 4.73, 19.678], [1.926, 6.448, 23.71], [4.37, 2.935, 23.755], [0.556, 2.947, 22.237], [4.931, 9.868, 18.471], [8.214, 3.262, 19.123], [9.939, 4.695, 21.942], [1.763, 1.344, 19.502], [1.962, 8.193, 21.748], [0.5, 1.094, 18.049], [6.246, 8.342, 18.002], [2.978, 3.258, 19.026], [7.211, 8.195, 21.743], [1.332, 5.976, 16.587], [9.937, 8.197, 21.936], [0.737, 6.428, 20.202], [1.966, 4.698, 21.755], [8.469, 8.196, 23.325], [3.218, 1.188, 23.333], [7.476, 1.3, 19.57], [1.061, 9.956, 20.1], [7.212, 4.703, 21.739], [10.05, 9.976, 17.509], [4.369, 9.938, 23.758], [0.432, 4.524, 17.954], [9.615, 9.946, 23.751], [8.465, 1.196, 23.322], [7.209, 1.196, 21.736], [2.436, 6.181, 18.293], [5.488, 4.586, 18.188], [9.938, 1.199, 21.938], [4.683, 1.189, 21.936], [7.437, 7.592, 15.674], [7.32, 5.003, 16.194], [4.688, 4.692, 21.945], [3.218, 8.187, 23.334], [6.192, 1.14, 18.09], [8.472, 6.004, 14.695], [8.466, 4.695, 23.325], [9.002, 4.323, 17.44], [5.8, 9.941, 22.225], [0.688, 2.938, 20.178], [5.895, 2.819, 20.09], [3.511, 8.645, 18.888], [1.962, 1.2, 21.748], [4.686, 8.189, 21.942], [8.697, 2.717, 16.491], [7.176, 6.447, 23.704], [2.018, 4.615, 15.428], [0.557, 6.446, 22.233], [5.805, 6.442, 22.23], [3.221, 4.689, 23.338], [1.633, 4.682, 19.531], [8.312, 9.112, 13.955], [9.771, 6.59, 13.351], [5.181, 4.125, 13.911], [4.688, 10.342, 13.451], [4.734, 2.611, 16.169], [6.993, 2.986, 15.187], [8.699, 4.173, 13.943], [1.786, 9.078, 15.016], [6.131, 9.667, 15.139], [4.836, 6.523, 15.015], [3.139, 9.811, 14.962], [8.5, 10.023, 19.142], [3.589, 0.886, 18.598], [9.924, 8.646, 12.555], [3.303, 3.167, 14.486], [0.748, 9.884, 15.824], [9.224, 0.533, 12.087], [8.359, 9.834, 16.348], [0.33, 8.266, 18.056], [8.081, 4.997, 11.148], [5.786, 6.437, 16.914], [1.274, 8.884, 13.592], [10.478, 4.557, 12.628], [6.986, 1.496, 13.624], [7.54, 9.107, 15.27]]}, "notes_on_the_results": {"known_limit": "Where our DFT code holds a lanthanide's 4f shell in the core, it uses pslibrary's PAW files with an added f projector. That projector was set by agreement with VASP, so a repeat in VASP isn't wholly independent. "}, "run_times": ["melt and quench of 2 cells with the learned potential PET-MAD, 64 runs (166 atoms): 2,420 to 5,360 s each on 4 vCPUs (AMD EPYC, Intel Xeon).", "r²SCAN relaxation in our DFT code, 128 runs (166 atoms): 146 to 1,028 s each on 16 vCPUs (AMD EPYC, Intel Xeon).", "HSE06 single point in our DFT code, 4 runs (166 atoms): 544 to 955 s each on 16 vCPUs (AMD EPYC, Intel Xeon)."]}